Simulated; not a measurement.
{"fragment": "CH2CNCH2", "formula": "C3H4N", "face": "RhAl(110)", "about": "Part of a network of reactions for the thermal atomic layer deposition of RhAl on itself. The slab was cut from the crystal at rev-vdW-DF2's lattice (a = 2.990 Å), and is 6.4 Å thick, with its lowest 50% of atoms held and Al and Rh outermost. In rev-vdW-DF2 it had the lowest surface energy of 8 endings of 5 low-index faces that aren't polar, each in its smallest cell, at chemical potentials midway between those of the film's equilibria with its two neighbouring solids. In rev-vdW-DF2's tests of this slab with Cl, CO and an adatom, a finer k-mesh than the energies' moved an energy of adsorption by up to 0.04 eV (2.3%), a wider cell (where the site was the same) by 0.009 eV (0.5%), and more held layers by 0.06 eV (3.7%), where the percentages are of those energies' mean size.", "method": "Plane-wave PAW DFT. rev-vdW-DF2 made the structures and vibrations, from starts that learned potentials proposed, and r²SCAN+rVV10, optB88-vdW and RPBE are single points on those structures. optB88-vdW is close kin to rev-vdW-DF2, so their agreement shows little, and RPBE has no dispersion, so it binds large fragments too weakly. A star marks what is adsorbed. Each fragment is alone in its cell on a clean face, where a film that grows is crowded and rough. Energies are electronic, with no zero-point energy unless they say so. The slab is Al32Rh32, with its lowest 32 atoms held, in a cell of 1.01 nm² by 22.5 Å, with a dipole correction. Its k-mesh is 2×2 shifted for structures and 3×3 for energies, which are extrapolated from a Gaussian smearing of 0.2 eV. Each energy had a search for lower electronic states. rev-vdW-DF2's also tested for a magnet, and the other methods have spin only where it found one. Free molecules and solids were relaxed in rev-vdW-DF2 too, in cells and meshes of their own, and each method has one cutoff for them and the slab. Atoms count as bonded within 1.22 times the sum of their covalent radii plus 0.1 Å, and hollows of different stacking aren't told apart. Wavenumbers are with the slab held still, so by the reduced mass the stretch of a bond to one of its atoms is too low, by up to about half where that atom is much the lighter.", "search": "The learned potential PET-MAD relaxed 112 starts, which were made by docking it at random sites. It then tried 64 changes to the lowest. Another learned potential relaxed 144 more starts. DFT relaxed 5 of the proposed structures.", "known_errors": ["Against 9 binding energies of H, O and small molecules on Ru, Rh and Ir, derived from measurements, the mean absolute error was 0.33 eV (29% of the mean size) in rev-vdW-DF2, 0.49 (43%) in r²SCAN+rVV10, 0.33 (29%) in optB88-vdW and 0.29 (25%) in RPBE. In rev-vdW-DF2, all of them were too strong. RPBE's error is mostly that of NH₃ and two alkanes, which it binds too weakly or not at all. In rev-vdW-DF2, 7 differences between them of over 0.2 eV (0.61 on average) were 25% off, and 100% had the right sign. So rev-vdW-DF2 missed our pass mark (0.2 eV and 25%, with differences under 50% off and 85% right in sign). Trends between faces are barely tested. No measured case had a halogen, a precursor or a large ligand, or was on Mo or a compound.", "A random 75 early fragments were searched again, about three times as hard and from another seed. In rev-vdW-DF2 that found a state over 0.1 eV lower (3% of a mean formation energy) in 6 of them, by at most 0.8 eV. The larger ones among them had had about 50 to 65 starts on PET-MAD, where later ones have 112."], "formation_energy_eV": {"reaction": "3 CH4(g) + NH3(g) → CH2CNCH2* + 5.5 H2(g)", "rev-vdW-DF2": 3.79, "r²SCAN+rVV10": 4.17, "optB88-vdW": 3.75, "RPBE": 5.35, "range": "1.60 eV, 38% of their mean size (0.42 eV without RPBE)", "signs": "agree"}, "in_rev-vdW-DF2": {"bonded": "C to 1 Rh (×2); C to 1 Al and 1 Rh; N to 1 Al and 1 Rh", "bonds_to_the_slab_Å": {"C1–Rh(s)": [2.3], "C4–Al(s)": [1.97], "C4–Rh(s)": [2.28], "N5–Al(s)": [1.93], "N5–Rh(s)": [2.25], "C6–Rh(s)": [2.21]}, "own_bonds_Å": {"C1–H2": 1.09, "C1–H3": 1.09, "C1–C4": 1.4, "C4–N5": 1.47, "N5–C6": 1.36, "C6–H7": 1.09, "C6–H8": 1.09}, "bader_charge_e": -1.22, "bader_charges_e": {"C1": -0.1, "H2": 0.05, "H3": 0.04, "C4": -0.38, "N5": -1.31, "C6": 0.36, "H7": 0.06, "H8": 0.07}, "work_function_eV": {"clean": 5.05, "with_it": 4.46}, "d_band_centre_of_the_bonded_atoms_when_clean_eV": -1.61, "largest_move_of_a_slab_atom_Å": 0.24, "wavenumbers_cm-1": "171 187 206 295 322 347 380 521 593 706 724 801 875 884 1060 1148 1243 1308 1427 1445 3006 3016 3112 3113", "poses_and_their_eV_above_it_on_the_structures_mesh": [["C to 1 Rh (×2); C to 1 Al and 1 Rh; N to 1 Al and 1 Rh", 0.0], ["C to 1 Rh; C to 1 Al and 1 Rh; N to 1 Rh", 0.11], ["C to 1 Rh (×2); N to 1 Al and 1 Rh", 0.16], ["C to 1 Al and 1 Rh; N to 1 Al and 1 Rh; C to 1 Rh", 0.29], ["C to 1 Al; C to 1 Al and 1 Rh; N to 1 Al; C to 1 Rh", 0.32]], "structure_Å": "C1 0.00 0.00 2.15; H2 -1.00 -0.31 2.46; H3 0.46 0.81 2.72; C4 0.79 -0.89 1.43; N5 2.24 -0.64 1.41; C6 3.07 -1.50 2.06; H7 4.03 -1.09 2.38; H8 2.61 -2.29 2.66; Rh(s) -0.27 0.43 -0.09; Al(s) 0.50 -2.21 -0.01; Al(s) 2.42 0.61 -0.05; Rh(s) 3.25 -1.96 -0.09"}, "run_times": ["a search for a fragment's poses with the learned potential PET-MAD (72 atoms): 444 s on 16 vCPUs (Intel Xeon).", "relaxations with a learned potential, and not DFT (72 atoms): 17 s on one shared H100.", "rev-vdW-DF2 relaxation of a slab, 6 runs (64 to 72 atoms): 21 to 495 s each on 16 vCPUs (AMD EPYC, Intel Xeon).", "rev-vdW-DF2 single point on a slab, with a search for lower electronic states, 3 runs (64 to 72 atoms): 12 to 507 s each on 16 vCPUs (AMD EPYC, Intel Xeon).", "r²SCAN+rVV10 single point on a slab, with a search for lower electronic states, 2 runs (64 to 72 atoms): 55 to 92 s each on 16 vCPUs (AMD EPYC).", "optB88-vdW single point on a slab, with a search for lower electronic states, 2 runs (64 to 72 atoms): 19 to 84 s each on 16 vCPUs (AMD EPYC, Intel Xeon).", "RPBE single point on a slab, with a search for lower electronic states, 2 runs (64 to 72 atoms): 16 to 33 s each on 16 vCPUs (AMD EPYC).", "rev-vdW-DF2 force constants of an adsorbate by finite differences in the DFT code, 2 runs (72 atoms): 206 s each on 16 vCPUs (AMD EPYC)."]}